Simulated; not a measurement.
{"formula": "HfMn6Ge6", "space_group": "P6/mmm", "property": "thermal expansion", "method": {"name": "the quasi-harmonic approximation to first order (Grüneisen's relation), by finite displacements in r²SCAN", "program": "The DFT code for the forces and stresses, with our own scripts for the phonons and their sums", "known_error": "In our test of r²SCAN on 24 metals, mostly elements, the mean coefficient near 300 K was typically 10% from the measured one, and nine in ten were within 27%, while along an axis r²SCAN and PBEsol differed by up to 7 × 10⁻⁶/K in seven metals, and by 17 in a layered one."}, "notes": ["The phonons are frozen waves at one special wavevector, in a supercell of 52 atoms, with the crystal pulled and pushed by up to 0.8%.", "The modes and the stiffness are kept as at 0 K, so above 300 K a real crystal's coefficient usually rises further than these do.", "The full quasi-harmonic approximation, which lets the crystal soften as it swells, is no surer than the first order. Here the full approximation takes each frequency as a straight line in the strain. In our test on seven cubic crystals, a fifth to a third of its rise over the first-order value came from that simplification.", "In our test, a finer set of wavevectors typically moved the Grüneisen parameter of a group of modes by under 0.1, but by up to 0.4, and its mean frequency by up to 6%.", "The listed modes are at the volume of 0 K, and their Grüneisen parameters are for pressure from all sides. A single mode's is less sure than a group's, above all at a low frequency.", "In a metal the axes are much less sure than their mean.", "Left out are defects, melting and other changes of phase, and any anharmonicity beyond the modes' shift with strain.", "The spins are held in their order of 0 K at every temperature, so the change of volume as that order is lost, as in Invar, is left out too, as is their heat capacity.", "Heat's excitation of an ion's low-lying d or f levels isn't calculated, so where such levels are unequally filled the axes can be far off.", "In our test of r²SCAN on magnetic metals, the mean coefficient was 1% too high for Fe, 18% too high for Co, 19% too low for Ni (against values from memory), and 2.4 times the measured one for Cr, which is near its Néel point.", "A mean coefficient is over the directions, and at one temperature unless a range is named. The bulk moduli are Reuss's bound. Those at 0 and 300 K are the static lattice's at those temperatures' volumes, so they have only the softening that comes from swelling. The modes are grouped by frequency, and their Grüneisen parameters are weighted by heat capacity. Those, the thermal pressures and any compliances are at the volume of 0 K with zero-point motion, and the mean coefficient is the thermal pressure over three times the modulus there.", "Wavevectors q are in the reciprocal axes of the conventional cell.", "The values leave out spin–orbit coupling.", "The remaining notes are on the crystal's structure and ground state.", "r²SCAN can give a metal moments that are too large, or that the real one lacks, and can choose the wrong order."], "caution": "Some of these results are doubtful; see the notes after them.", "structure": {"cell": {"a": 5.092, "c": 8.13}, "sites": [["Hf", "1a", 0, 0, 0], ["Mn", "6i", 0.5, 0, 0.2492], ["Ge", "2c", "1/3", "2/3", 0], ["Ge", "2d", "1/3", "2/3", 0.5], ["Ge", "2e", 0, 0, 0.3387]], "relaxed_in": "r²SCAN", "starting_structure": "a calculated one from the Materials Project"}, "values": {"mean_linear_expansion_at_300_K_1e-6_per_K": 12.2, "expansion_by_axis_at_300_K_1e-6_per_K": {"a": 13.8, "b": 13.8, "c": 9.1}, "thermal_pressure_by_axis_at_300_K_MPa_per_K": {"a": 5.3, "b": 5.3, "c": 4.6}, "compliances_at_0_K_per_TPa": {"S11 + S12": 3.11, "S13": -0.57, "S33": 3.33}, "mean_linear_expansion_by_temperature_1e-6_per_K": {"100 K": 7.2, "200 K": 11.1, "300 K": 12.2, "400 K": 12.7, "500 K": 13.0, "700 K": 13.4, "1000 K": 13.7, "1300 K": null}, "mean_linear_expansion_from_300_to_1000_K_1e-6_per_K": 13.2, "fully_quasi_harmonic_expansion_at_300_K_1e-6_per_K": 13.2, "electrons_part_of_expansion_1e-6_per_K": 0.3, "mean_gruneisen_parameter_at_300_K": 1.85, "mean_frequency_by_third_of_the_modes_cm-1": {"lowest": 122, "middle": 189, "highest": 277}, "gruneisen_parameter_by_third_of_the_modes": {"lowest": 1.8, "middle": 1.8, "highest": 1.9}, "part_of_mean_expansion_by_third_of_the_modes_1e-6_per_K": {"lowest": 4.1, "middle": 4.0, "highest": 3.8}, "thermal_pressure_at_300_K_MPa_per_K": 5.1, "zero_point_swelling_percent_of_volume": 0.55, "volume_at_300_K_Å3_per_atom": 14.22, "density_at_300_K_g_per_cm3": 8.48, "static_bulk_modulus_GPa": 142, "bulk_modulus_at_0_K_GPa": 138, "bulk_modulus_at_300_K_GPa": 132, "heat_capacity_at_constant_pressure_at_300_K_J_per_K_mol_atoms": 23.7, "specific_heat_at_300_K_J_per_g_K": 0.326, "electrons_part_of_heat_capacity_J_per_K_mol_atoms": 0.2, "calculated_wavevectors": [{"at": "q = (1/2, 0, 1/4)", "modes_as_cm-1_and_gruneisen_parameter": [[84, 1.6], [87, 1.9], [101, 2.3], [109, 1.4], [118, 2.0], [119, 1.5], [128, 2.0], [134, 1.7], [134, 1.7], [139, 1.6], [143, 2.0], [143, 1.8], [148, 2.0], [155, 1.9], [158, 1.4], [160, 2.1], [165, 2.0], [170, 1.42], [171, 1.55], [183, 1.83], [198, 1.86], [199, 1.77], [211, 1.96], [226, 2.01], [226, 1.93], [229, 1.93], [231, 2.02], [240, 1.64], [253, 1.97], [256, 1.88], [260, 2.01], [264, 1.74], [277, 1.67], [277, 1.67], [278, 2.09], [292, 2.07], [310, 1.86], [328, 1.89], [337, 1.93]]}]}, "ground_state": {"method": "r²SCAN", "program": "dft", "energy_above_hull_meV_per_atom": 6, "magnetic_order": "antiferromagnetic"}, "notes_on_the_results": {"notes": ["The wavevectors were chosen by the learned potential PET-OMat, which gives 10.6 × 10⁻⁶/K for the mean coefficient at 300 K, on a structure that the potential relaxed and DFT didn't. In our tests such a set typically missed a denser one's mean coefficient by 1%, and one time in ten by 4%, and an axis by three times as much.", "By 1300 K its length along an axis has changed by over 1.7%, beyond which this first-order theory isn't trusted. At face value, and if the crystal stays solid, its mean coefficient is 14.0 × 10⁻⁶/K at 1300 K, which isn't counted as a result.", "No mode at these wavevectors has a negative Grüneisen parameter.", "In DFT the crystal has no imaginary mode at the wavevectors that were calculated for these numbers, near the volume that zero-point motion gives it. The electrons are smeared by 0.25 eV, which can hide an instability that comes from states near the Fermi level. The crystal is stable throughout the zone in the learned potential PET-OMat, on a structure that the potential relaxed and DFT didn't.", "A separate calculation of its harmonic spectrum, by frozen waves, found no imaginary mode at its own wavevectors."]}, "run_times": {"this_property": ["The learned potential PET-OMat, relaxation, and quasi-harmonic phonons in supercells (13-atom unit cell): 2.1 min on 4 vCPUs (AMD EPYC).", "r²SCAN single point, 42 runs (spin-polarised): from 22 s (26 atoms, 192 k-points) to 3.5 min (52 atoms, 42 k-points) on 16 vCPUs, summing to 81 min.", "Together these used 22 vCPU-hours."]}}